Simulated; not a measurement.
{"step": "Hf(NH2)CpCl2* → HfCpCl2* + NH2*", "abbreviations": {"Cp": "cyclopentadienyl, C5H5"}, "face": "HfN(100)", "about": "Part of a network of reactions for the thermal atomic layer deposition of HfN on itself. The slab was cut from the crystal at rev-vdW-DF2's lattice (a = 4.529 Å), and is 6.9 Å thick, with its lowest 50% of atoms held and Hf and N outermost. In rev-vdW-DF2 it had the lowest surface energy of 6 endings with the film's own formula, of 6 low-index faces that aren't polar, each in its smallest cell. In rev-vdW-DF2's tests of this slab with Cl, CO and an adatom, a finer k-mesh than the energies' moved an energy of adsorption by up to 0.02 eV (1.1%), a wider cell (where the site was the same) by 0.01 eV (0.6%), and more held layers by 0.07 eV (3.0%), where the percentages are of those energies' mean size. Its low work function can bring the program's warning of density in the vacuum, but 7.5 Å more vacuum moved the energies of NH₃, NH₂ and Br by at most 0.001 eV (0.1% of their binding). Vibrations are taken on a rigid slab, so by the reduced mass the stretch of a bond to one of its N, other than H's, can be a quarter or more too low.", "method": "Plane-wave PAW DFT in our DFT code. rev-vdW-DF2 made the structures and vibrations, from starts that learned potentials proposed, and r²SCAN+rVV10, optB88-vdW and RPBE are single points on those structures. optB88-vdW is close kin to rev-vdW-DF2, so their agreement shows little, and RPBE has no dispersion, so it binds large fragments too weakly. A star marks what is adsorbed. Each fragment is alone in its cell on a clean face, where a film that grows is crowded and rough. Energies are electronic, with no zero-point energy unless they say so. The slab is Hf40N40, with its lowest 40 atoms held, in a cell of 1.03 nm² by 25 Å, with a dipole correction. Its k-mesh is 2×2 shifted for structures and 3×3 for energies, which are extrapolated from a Gaussian smearing of 0.2 eV. Each energy had a search for lower electronic states. rev-vdW-DF2's also tested for a magnet, and the other methods have spin only where it found one. Wavenumbers are with the slab held still, so by the reduced mass the stretch of a bond to one of its atoms is too low, by up to about half where that atom is much the lighter. Reactants and products are each at their lowest found, and apart, from runs that aren't among those timed here. Atoms count as bonded within 1.22 times the sum of their covalent radii plus 0.1 Å, and hollows of different stacking aren't told apart.", "search": "The learned potential PET-MAD began 18 scans and 40 guesses with the bonds half made, and refined the lowest, which it also tried at 24 other places. Another learned potential climbed from 32 copies of the lowest tops. DFT tried 1 of the lowest paths, and a lower one may exist. Moves between sites and conformers are taken to be faster than the step. One calculator jumped between all these structures, which is the likely cause of any warning on its trajectory's energy.", "known_errors": ["Against 15 barriers of small molecules on Ru, Rh, Ir and NiAl, derived from measurements (three are those of functionals that match molecular beams, one of them RPBE), the mean absolute error was 0.41 eV (46% of the mean size) in rev-vdW-DF2, 0.50 (55%) in r²SCAN+rVV10, 0.35 (39%) in optB88-vdW and 0.16 (18%) in RPBE. On average rev-vdW-DF2 put the 7 from the gas 0.56 eV (77%) too low, the 5 splittings on the surface 0.29 eV (31%) too low and the 3 recombinations 0.28 eV (22%) too high. In rev-vdW-DF2, 29 differences between them of over 0.2 eV (0.87 on average) were 58% off, and 86% had the right sign. So rev-vdW-DF2 missed our pass mark (0.2 eV and 25%, with differences under 50% off and 85% right in sign). RPBE met it. Trends between faces are barely tested. No measured case had a halogen, a precursor or a large ligand, or was on Mo or a silicide.", "In all 26 whole reactions that were checked against tabulated enthalpies (of metal halides, carbonyls and RuO₄), all four methods put the way from the gaseous precursor to the film too far uphill, by a mean 1.6 to 1.9 eV a molecule (47% to 57% of the mean size). Their spread doesn't show this error, and how it's shared among the steps is unknown.", "A random 162 steps were searched again on PET-MAD alone, about three times as hard and from another seed. In rev-vdW-DF2 its top was over 0.1 eV lower (about 14% of a typical barrier) in 24, and that much higher in 11. Only 10 of the lower ones were converged saddles that lead to the products, and those were at most 0.5 eV lower.", "As a test of the program alone, VASP made r²SCAN+rVV10 single points on the same structures for 1099 steps of smaller fragments without spin. Its barriers differed from our DFT code's by a mean 0.004 eV (0.6% of their mean size), and by at most 0.03."], "outcome": "The top is a saddle that was converged on DFT's forces, with a negative curvature along its mode. DFT relaxations from its two sides gave the structures before and after it. Those could stop at 0.05 eV/Å, so either may be a shelf and no true minimum.", "top_above_the_reactants_eV": {"rev-vdW-DF2": 0.87, "r²SCAN+rVV10": 0.9, "optB88-vdW": 0.86, "RPBE": 0.85, "range": "0.05 eV, 6% of their mean size (0.04 eV without RPBE)"}, "reaction_energy_eV": {"rev-vdW-DF2": 0.68, "r²SCAN+rVV10": 0.68, "optB88-vdW": 0.66, "RPBE": 0.51, "range": "0.17 eV, 27% of their mean size (0.02 eV without RPBE)", "signs": "agree"}, "rates": {"about": "By transition-state theory, at kT/h over the highest in free energy of the top and the two sides, with no tunnelling, diffusion or count of equivalent paths. Where two fragments meet, a constant is per site, and is to be multiplied by both coverages. The adsorbate's atoms vibrate harmonically on a rigid slab, with imaginary modes and those under 50 cm⁻¹ raised to that, which understates the entropy of what is loosely bound.", "°C": [200, 300, 400], "forward": {"rev-vdW-DF2_zero_point_change_to_the_top_eV": -0.04, "rev-vdW-DF2_prefactor_over_the_top_at_300_°C_per_s": "7.1e+12", "log10_rate_constant_per_s": {"rev-vdW-DF2": [4.0, 5.6, 6.7], "r²SCAN+rVV10": [3.6, 5.3, 6.4], "optB88-vdW": [4.1, 5.7, 6.8], "RPBE": [4.2, 5.8, 6.9], "range": [0.6, 0.5, 0.5], "range_without_RPBE": [0.5, 0.4, 0.4]}}, "backward": {"rev-vdW-DF2_zero_point_change_to_the_top_eV": -0.01, "rev-vdW-DF2_prefactor_over_the_top_at_300_°C_per_s": "1.4e+12", "log10_rate_constant_per_s": {"rev-vdW-DF2": [10.2, 10.6, 10.8], "r²SCAN+rVV10": [9.8, 10.2, 10.5], "optB88-vdW": [10.2, 10.5, 10.8], "RPBE": [8.5, 9.2, 9.6], "range": [1.7, 1.4, 1.2], "range_without_RPBE": [0.4, 0.4, 0.3]}}}, "in_rev-vdW-DF2": {"apart": {"Hf(NH2)CpCl2*": "Hf to 4 Hf and 1 N; C to 1 Hf; Cl to 1 Hf (×2); N to 1 Hf", "HfCpCl2*": "Hf to 4 Hf and 1 N; Cl to 1 Hf (×2)", "NH2*": "N to 2 Hf"}, "along_the_path": {"before": {"eV_against_the_top_on_the_structures_mesh": -0.87, "parting_Hf1–N14_Å": 2.23, "bonded": "Hf to 4 Hf and 1 N; C to 1 Hf; Cl to 1 Hf (×2); N to 1 Hf"}, "top": {"eV_against_the_top_on_the_structures_mesh": 0.0, "parting_Hf1–N14_Å": 3.06, "bonded": "Hf to 4 Hf and 1 N; Cl to 1 Hf (×2); N to 2 Hf"}, "after": {"eV_against_the_top_on_the_structures_mesh": -0.27, "parting_Hf1–N14_Å": 3.81, "bonded": "Hf to 4 Hf and 1 N; Cl to 1 Hf (×2); N to 2 Hf"}}, "at_the_top": {"bonds_to_the_slab_Å": {"Hf1–N(s)": [2.27], "Hf1–Hf(s)": [3.13, 3.13, 3.34, 3.35], "Cl12–Hf(s)": [2.6], "Cl13–Hf(s)": [2.55], "N14–Hf(s)": [2.24, 2.8]}, "own_bonds_Å": {"Hf1–C2": 2.52, "Hf1–C4": 2.47, "C2–C4": 1.42, "Hf1–C6": 2.43, "C4–C6": 1.42, "Hf1–C8": 2.45, "C6–C8": 1.44, "Hf1–C10": 2.51, "C2–C10": 1.42, "C8–C10": 1.43, "Hf1–Cl12": 2.56, "Hf1–Cl13": 2.56}, "bader_charge_e": -1.06, "bader_charges_e": {"Hf1": 1.66, "C2": -0.14, "C4": -0.16, "C6": -0.18, "C8": -0.27, "C10": -0.12, "Cl12": -0.73, "Cl13": -0.71, "N14": -1.27}, "work_function_eV": {"clean": 2.87, "with_it": 3.05}, "d_band_centre_of_the_bonded_atoms_when_clean_eV": 1.44, "largest_move_of_a_slab_atom_Å": 0.18, "wavenumbers_cm-1": "193i 48 58 79 90 91 128 131 143 186 219 230 245 256 265 281 291 410 522 580 591 609 684 744 761 779 809 830 848 879 969 994 1042 1051 1098 1234 1332 1350 1403 1410 1490 3001 3124 3131 3142 3151 3351 3444", "structure_Å": "Hf1 0.00 0.00 2.27; C2 -0.36 -0.81 4.62; H3 0.31 -0.50 5.41; C4 -1.53 -0.12 4.19; H5 -1.92 0.80 4.62; C6 -2.11 -0.86 3.12; H7 -3.04 -0.62 2.60; C8 -1.28 -2.00 2.86; H9 -1.56 -2.88 2.27; C10 -0.22 -1.97 3.82; H11 0.59 -2.69 3.88; Cl12 1.17 2.26 2.57; Cl13 2.37 -0.93 2.52; N14 -2.09 2.21 1.95; H15 -2.84 2.00 2.62; H16 -1.34 2.70 2.45; Hf(s) -1.88 1.11 0.01; Hf(s) 1.23 2.10 -0.03; Hf(s) 2.23 -0.98 -0.02; Hf(s) -0.84 -1.98 -0.02; N(s) 0.20 0.10 0.01; Hf(s) -2.82 4.04 -0.04"}}, "run_times": ["a search for a fragment's poses with the learned potential PET-MAD (96 atoms): 754 s on 16 vCPUs (AMD EPYC).", "a search for a step's saddles with the learned potential PET-MAD (96 atoms): 1,056 s on 16 vCPUs (Intel Xeon).", "rev-vdW-DF2 search for a saddle and its ends in our DFT code, with the learned potential PET-MAD choosing the steps (96 atoms): 981 s on 16 vCPUs (Intel Xeon).", "rev-vdW-DF2 relaxation of a slab in our DFT code (80 atoms): 41 s on 16 vCPUs (AMD EPYC).", "rev-vdW-DF2 single point on a slab in our DFT code, with a search for lower electronic states, 3 runs (80 to 96 atoms): 50 to 641 s each on 16 vCPUs (AMD EPYC, Intel Xeon).", "r²SCAN+rVV10 single point on a slab in our DFT code, with a search for lower electronic states, 2 runs (80 to 96 atoms): 185 to 282 s each on 16 vCPUs (AMD EPYC, Intel Xeon).", "optB88-vdW single point on a slab in our DFT code, with a search for lower electronic states, 2 runs (80 to 96 atoms): 68 to 119 s each on 16 vCPUs (AMD EPYC).", "RPBE single point on a slab in our DFT code, with a search for lower electronic states, 2 runs (80 to 96 atoms): 60 to 66 s each on 16 vCPUs (AMD EPYC).", "searches for saddles and their ends with a learned potential, and not DFT (96 atoms): 18 s on one shared H100.", "rev-vdW-DF2 force constants of an adsorbate by finite differences in our DFT code, 3 runs (96 atoms): 635 to 1,141 s each on 16 vCPUs (AMD EPYC)."]}